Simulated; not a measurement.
{"fragment": "CH3", "formula": "CH3", "covered_by": "I*, 8 in the cell, or 5.9 a nm²", "face": "C54-TiSi₂(111)", "about": "Part of a network of reactions for the thermal atomic layer deposition of TiSi2 on itself. The slab was cut from the crystal at rev-vdW-DF2's lattice (a = 4.805, b = 8.267, c = 8.541 Å), and is 6.9 Å thick, with its lowest 42% of atoms held and Si outermost. In rev-vdW-DF2 it had the lowest surface energy of 26 endings of 9 low-index faces that aren't polar, each in its smallest cell, at chemical potentials midway between those of the film's equilibria with its two neighbouring solids. In rev-vdW-DF2's tests of this slab with Cl, CO and an adatom, a finer k-mesh than the energies' moved an energy of adsorption by up to 0.01 eV (1.1%), a wider cell (where the site was the same) by 0.006 eV (0.5%), and more held layers by 0.04 eV (3.5%), where the percentages are of those energies' mean size. The film is taken to be this form of the crystal, though it may grow in another, or be amorphous.", "method": "Plane-wave PAW DFT in our DFT code. rev-vdW-DF2 made the structures and vibrations, from starts that learned potentials proposed, and r²SCAN+rVV10, optB88-vdW and RPBE are single points on those structures. optB88-vdW is close kin to rev-vdW-DF2, so their agreement shows little. RPBE has no dispersion, so it binds large fragments too weakly, to the slab and to each other. A star marks what is adsorbed. Energies are electronic, with no zero-point energy unless they say so. PET-MAD ran with D3 dispersion. The slab is Ti24Si48, with its lowest 30 atoms held, in a cell of 1.36 nm² by 22.5 Å, with a dipole correction. Its k-mesh is 2×2 shifted for structures and 3×3 for energies, which are extrapolated from a Gaussian smearing of 0.2 eV. Each energy had a search for lower electronic states. rev-vdW-DF2's also tested for a magnet, and the other methods have spin only where it found one. In a bond or a structure the slab's atoms are marked (s) and the layer's (l), and z is from the slab's highest atom under the layer alone. Atoms count as bonded within 1.22 times the sum of their covalent radii plus 0.1 Å, and hollows of different stacking aren't told apart. Wavenumbers are with the slab held still, so by the reduced mass the stretch of a bond to one of its atoms is too low, by up to about half where that atom is much the lighter. The layer is held still too, so the stretch of a heavy atom's bond to one of its light atoms can be several times too low. The layer's copies are spectators, and whatever the equation names is added to them. Every structure has that same count, which stay whole on the slab but are arranged anew, and its energy is taken against the layer alone, as its own search arranged it, which needn't be the lowest way. What is added can squeeze the spectators into the rest of a small cell, which can cost more than on a wide face at this coverage. Only a metal atom that is added, bare or in a complex, may bond to spectators, and not if one of its ligands is their like. Any other bond to one counts as another species, and so as another step. Whether such a layer would form, or last at a process's temperature, isn't tested here.", "the_layer_alone_in_rev-vdW-DF2": {"copies_by_their_bonds": {"I to 1 Si and 1 Ti": 6, "I to 1 Si": 2}}, "known_errors": ["Against 9 binding energies of H, O and small molecules on Ru, Rh and Ir, derived from measurements, the mean absolute error was 0.33 eV (29% of the mean size) in rev-vdW-DF2, 0.49 (43%) in r²SCAN+rVV10, 0.33 (29%) in optB88-vdW and 0.29 (25%) in RPBE. In rev-vdW-DF2, all of them were too strong. RPBE's error is mostly that of NH₃ and two alkanes, which it binds too weakly or not at all. In rev-vdW-DF2, 7 differences between them of over 0.2 eV (0.61 on average) were 25% off, and 100% had the right sign. So rev-vdW-DF2 missed our pass mark (0.2 eV and 25%, with differences under 50% off and 85% right in sign). Trends between faces are barely tested. No measured case had a halogen, a precursor or a large ligand, or was on Mo or a compound.", "That check is of clean faces. Among spectators only two values were checked, water's binding among O on Ru and CO's barrier to burning among O on Rh (with 0.44 of a layer, against the measured 0.5), and the mean absolute error was 0.18 eV (20% of the mean size) in rev-vdW-DF2, 0.33 (37%) in r²SCAN+rVV10, 0.18 (21%) in optB88-vdW and 0.27 (30%) in RPBE. These are too few for a pass.", "A lower arrangement may exist. A fragment that is no step's reactant has seldom had such a start.", "Of 161 random states and tops on covered faces, a search twice as long from another seed found one lower by over 0.1 eV for 29 (18%), by 1.12 eV at most, and only a higher one for 25. It found one for 1 of the 2 that had none.", "In 14 random cases with no spin in the narrower cells, VASP's r²SCAN+rVV10 gave the saddles' heights over their two ends within 0.008 eV of this program's on average (1.0% of their mean size), and 0.04 eV at worst."], "search": "The learned potential PET-MAD relaxed 124 starts, and then 64 changes to the lowest. Some were set aside, as it bonded to a spectator (20 starts); one of the slab's atoms left its site (4 starts); a spectator rose out of contact with the slab (3 starts). Another learned potential relaxed the lowest again. DFT relaxed 3 of the proposed structures.", "reaction": "CH3(g) → CH3*", "its_energy_eV": {"covered": {"rev-vdW-DF2": -2.04, "r²SCAN+rVV10": -1.86, "optB88-vdW": -2.06, "RPBE": -1.36, "range": "0.70 eV, 38% of their mean size (0.20 eV without RPBE)", "signs": "agree"}, "clean": {"rev-vdW-DF2": -2.18, "r²SCAN+rVV10": -2.09, "optB88-vdW": -2.11, "RPBE": -1.72}}, "rise_from_the_clean_face_eV": {"rev-vdW-DF2": 0.13, "r²SCAN+rVV10": 0.23, "optB88-vdW": 0.05, "RPBE": 0.36, "range": "0.31 eV, 161% of their mean size (0.18 eV without RPBE)", "signs": "agree"}, "in_rev-vdW-DF2": {"bonded": "C to 1 Si", "bonded_on_the_clean_face": "C to 1 Si", "bonds_to_the_slab_Å": {"C1–Si(s)": [1.91]}, "own_bonds_Å": {"C1–H2": 1.1, "C1–H3": 1.1, "C1–H4": 1.1}, "bader_charge_e": -0.62, "bader_charges_e": {"C1": -0.71, "H2": 0.03, "H3": 0.03, "H4": 0.03}, "work_function_eV": {"the_layer_alone": 4.99, "with_it": 4.97}, "to_the_nearest_spectators_Å": ["H2–I(l) 3.09", "H3–I(l) 3.12", "H4–I(l) 3.29"], "structure_Å": "C1 0.00 0.00 1.87; H2 0.84 -0.24 2.54; H3 -0.22 1.08 1.97; H4 -0.88 -0.58 2.16; Si(s) 0.45 -0.31 0.04; I(l) 3.63 0.35 1.35; I(l) -1.06 4.05 1.58; I(l) -3.99 0.32 1.58"}, "run_times": ["a search for a fragment's layers with the learned potential PET-MAD (90 atoms): 1,979 s on 16 vCPUs (AMD EPYC).", "anneals by molecular dynamics, and relaxations with a learned potential, and not DFT (80 atoms): 102 s on one shared H100.", "relaxations with a learned potential, and not DFT, 2 runs (80 to 84 atoms): 1 s each on one shared H100.", "rev-vdW-DF2 relaxation of a slab in our DFT code, 8 runs (80 to 84 atoms): 59 to 150 s each on 16 vCPUs (AMD EPYC, Intel Xeon).", "rev-vdW-DF2 single point on a slab in our DFT code, with a search for lower electronic states, 3 runs (80 to 84 atoms): 39 to 300 s each on 16 vCPUs (AMD EPYC, Intel Xeon).", "a search for a fragment's poses with the learned potential PET-MAD (76 atoms): 107 s on 16 vCPUs (AMD EPYC).", "a search for a fragment's poses among spectators with the learned potential PET-MAD (84 atoms): 445 s on 16 vCPUs (AMD EPYC).", "r²SCAN+rVV10 single point on a slab in our DFT code, with a search for lower electronic states, 2 runs (80 to 84 atoms): 102 to 153 s each on 16 vCPUs (AMD EPYC).", "optB88-vdW single point on a slab in our DFT code, with a search for lower electronic states, 2 runs (80 to 84 atoms): 51 to 55 s each on 16 vCPUs (AMD EPYC, Intel Xeon).", "RPBE single point on a slab in our DFT code, with a search for lower electronic states, 2 runs (80 to 84 atoms): 46 to 53 s each on 16 vCPUs (AMD EPYC).", "rev-vdW-DF2 force constants of an adsorbate by finite differences in our DFT code (84 atoms): 903 s on 16 vCPUs (Intel Xeon)."]}